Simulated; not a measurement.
{"formula": "YScSe3", "space_group": "Imm2", "property": "effective masses", "method": {"name": "r²SCAN+rVV10 without spin–orbit coupling or phonons, as the bare bands' conductivity masses, averaged over each edge's carriers at 300 K", "program": "The DFT code and BoltzTraP2 26.3.1", "known_error": "In our tests against HSE06 with spin–orbit coupling, r²SCAN's mean masses were 8% off for the electrons of 12 semiconductors and 13% off for the holes of nine, which were mostly too light."}, "notes": ["A carrier's mass is the harmonic mean over directions.", "The distance to the next band is the least at one k-point, among the states within 0.1 eV of the edge.", "Coordinates of k are in the reciprocal axes of the conventional cell.", "The remaining notes are on the crystal's structure and ground state.", "The gap in r²SCAN+rVV10 is typically 20 to 30% too narrow, by our tests."], "values": {"electron_mass_mₑ": 0.48, "electron_masses_by_direction_mₑ": {"along a": 0.26, "along c": 0.55, "along b": 1.8}, "electron_density_of_states_mass_mₑ": 0.6, "effective_density_of_conduction_states_at_300_K_per_cm3": 1.2e+19, "conduction_bottom_at": "zone-boundary point k = (0, 0, 1)", "distance_to_the_next_conduction_band_eV": 0.93, "hole_mass_mₑ": 0.45, "hole_masses_by_direction_mₑ": {"along a": 0.25, "along b": 0.65, "along c": 0.83}, "hole_density_of_states_mass_mₑ": 0.48, "effective_density_of_valence_states_at_300_K_per_cm3": 8.3e+18, "valence_top_at": "Γ", "distance_to_the_next_valence_band_eV": 0.09}, "structure": {"cell": {"a": 3.937, "b": 5.524, "c": 12.193}, "sites": [["Y", "2a", 0, 0, 0], ["Sc", "2a", 0, 0, 0.321], ["Se", "2b", 0, 0.5, 0.3341], ["Se", "2b", 0, 0.5, 0.6678], ["Se", "2b", 0, 0.5, 0.9724]], "relaxed_in": "r²SCAN+rVV10", "starting_structure": "a calculated one from the Alexandria database"}, "ground_state": {"method": "r²SCAN+rVV10", "program": "dft", "energy_above_hull_meV_per_atom": 41, "magnetic_order": "none"}, "run_times": {"this_property": ["r²SCAN+rVV10 single point with band energies, 2 runs (5 atoms, 64 k-points): 12 s (bands at 77 k-points) and 12 s (bands at 95 k-points) on 4 vCPUs (Intel Xeon).", "r²SCAN+rVV10 single point with band energies, 4 runs (5 atoms, 64 k-points): from 12 s (bands at 320 k-points) to 18 s (bands at 237 k-points) on 16 vCPUs (Intel Xeon), summing to 55 s.", "BoltzTraP2, band interpolation and Boltzmann transport (5 atoms, 4 bands, 618 irreducible k-points): 30 s on 4 vCPUs (Intel Xeon).", "Together these used 18 vCPU-minutes."]}}